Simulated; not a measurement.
{"fragment": "Cl", "formula": "Cl", "covered_by": "P*, 8 in the cell, or 7.9 a nm²", "face": "RhAl(110)", "about": "Part of a network of reactions for the thermal atomic layer deposition of RhAl on itself. The slab was cut from the crystal at rev-vdW-DF2's lattice (a = 2.990 Å), and is 6.4 Å thick, with its lowest 50% of atoms held and Al and Rh outermost. In rev-vdW-DF2 it had the lowest surface energy of 8 endings of 5 low-index faces that aren't polar, each in its smallest cell, at chemical potentials midway between those of the film's equilibria with its two neighbouring solids. In rev-vdW-DF2's tests of this slab with Cl, CO and an adatom, a finer k-mesh than the energies' moved an energy of adsorption by up to 0.04 eV (2.3%), a wider cell (where the site was the same) by 0.009 eV (0.5%), and more held layers by 0.06 eV (3.7%), where the percentages are of those energies' mean size.", "method": "Plane-wave PAW DFT in our DFT code. rev-vdW-DF2 made the structures and vibrations, from starts that learned potentials proposed, and r²SCAN+rVV10, optB88-vdW and RPBE are single points on those structures. optB88-vdW is close kin to rev-vdW-DF2, so their agreement shows little. RPBE has no dispersion, so it binds large fragments too weakly, to the slab and to each other. A star marks what is adsorbed. Energies are electronic, with no zero-point energy unless they say so. PET-MAD ran with D3 dispersion. The slab is Al32Rh32, with its lowest 32 atoms held, in a cell of 1.01 nm² by 22.5 Å, with a dipole correction. Its k-mesh is 2×2 shifted for structures and 3×3 for energies, which are extrapolated from a Gaussian smearing of 0.2 eV. Each energy had a search for lower electronic states. rev-vdW-DF2's also tested for a magnet, and the other methods have spin only where it found one. In a bond or a structure the slab's atoms are marked (s) and the layer's (l), and z is from the slab's highest atom under the layer alone. Atoms count as bonded within 1.22 times the sum of their covalent radii plus 0.1 Å, and hollows of different stacking aren't told apart. Wavenumbers are with the slab held still, so by the reduced mass the stretch of a bond to one of its atoms is too low, by up to about half where that atom is much the lighter. The layer is held still too, so the stretch of a heavy atom's bond to one of its light atoms can be several times too low. The layer serves as the surface. Its atoms stay near their places in the lowest arrangement found in which all touch the slab, and none of the slab's moves by over about 1.8 Å. Each energy is taken against that layer alone. Whatever the equation names is added to the whole layer. Whether such a layer would form, or last at a process's temperature, isn't tested here.", "the_layer_alone_in_rev-vdW-DF2": {"copies_by_their_bonds": {"P to 2 Al and 1 Rh": 4, "P to 1 Al and 1 Rh": 4}, "contacts_of_bonding_length_between_copies": {"P–P": 8}}, "known_errors": ["Against 9 binding energies of H, O and small molecules on Ru, Rh and Ir, derived from measurements, the mean absolute error was 0.33 eV (29% of the mean size) in rev-vdW-DF2, 0.49 (43%) in r²SCAN+rVV10, 0.33 (29%) in optB88-vdW and 0.29 (25%) in RPBE. In rev-vdW-DF2, all of them were too strong. RPBE's error is mostly that of NH₃ and two alkanes, which it binds too weakly or not at all. In rev-vdW-DF2, 7 differences between them of over 0.2 eV (0.61 on average) were 25% off, and 100% had the right sign. So rev-vdW-DF2 missed our pass mark (0.2 eV and 25%, with differences under 50% off and 85% right in sign). Trends between faces are barely tested. No measured case had a halogen, a precursor or a large ligand, or was on Mo or a compound.", "That check is of clean faces. Among spectators only two values were checked, water's binding among O on Ru and CO's barrier to burning among O on Rh (with 0.44 of a layer, against the measured 0.5), and the mean absolute error was 0.18 eV (20% of the mean size) in rev-vdW-DF2, 0.33 (37%) in r²SCAN+rVV10, 0.18 (21%) in optB88-vdW and 0.27 (30%) in RPBE. These are too few for a pass.", "A lower arrangement may exist. A fragment that is no step's reactant has seldom had such a start.", "Of 161 random states and tops on covered faces, a search twice as long from another seed found one lower by over 0.1 eV for 29 (18%), by 1.12 eV at most, and only a higher one for 25. It found one for 1 of the 2 that had none.", "In 14 random cases with no spin in the narrower cells, VASP's r²SCAN+rVV10 gave the saddles' heights over their two ends within 0.008 eV of this program's on average (1.0% of their mean size), and 0.04 eV at worst."], "search": "The learned potential PET-MAD relaxed 32 starts. Another learned potential relaxed the lowest again, with more starts. DFT relaxed 4 of the proposed structures.", "reaction": "Cl(g) → Cl*", "its_energy_eV": {"covered": {"rev-vdW-DF2": -3.15, "r²SCAN+rVV10": -3.06, "optB88-vdW": -3.21, "RPBE": -2.6, "range": "0.61 eV, 20% of their mean size (0.15 eV without RPBE)", "signs": "agree"}, "clean": {"rev-vdW-DF2": -3.55, "r²SCAN+rVV10": -3.69, "optB88-vdW": -3.5, "RPBE": -3.0}}, "rise_from_the_clean_face_eV": {"rev-vdW-DF2": 0.4, "r²SCAN+rVV10": 0.63, "optB88-vdW": 0.29, "RPBE": 0.4, "range": "0.34 eV, 79% of their mean size (0.34 eV without RPBE)", "signs": "agree"}, "in_rev-vdW-DF2": {"bonded": "Cl to 1 Al", "bonded_on_the_clean_face": "Cl to 1 Al and 2 Rh", "bonds_to_the_slab_Å": {"Cl1–Al(s)": [2.21]}, "bader_charge_e": -0.78, "work_function_eV": {"the_layer_alone": 5.0, "with_it": 5.32}, "structure_Å": "Cl1 0.00 0.00 2.82; Al(s) 0.00 0.00 0.61"}, "run_times": ["a search for a fragment's layers with the learned potential PET-MAD (82 atoms): 1,605 s on 16 vCPUs (AMD EPYC).", "anneals by molecular dynamics, and relaxations with a learned potential, and not DFT (72 atoms): 125 s on one shared H100.", "relaxations with a learned potential, and not DFT, 2 runs (72 to 73 atoms): 2 to 4 s each on one shared H100.", "rev-vdW-DF2 relaxation of a slab in our DFT code, 9 runs (72 to 73 atoms): 48 to 159 s each on 16 vCPUs (AMD EPYC, Intel Xeon).", "rev-vdW-DF2 single point on a slab in our DFT code, with a search for lower electronic states, 3 runs (72 to 73 atoms): 21 to 224 s each on 16 vCPUs (AMD EPYC).", "a search for a fragment's poses with the learned potential PET-MAD (73 atoms): 59 s on 16 vCPUs (Intel Xeon).", "r²SCAN+rVV10 single point on a slab in our DFT code, with a search for lower electronic states, 2 runs (72 to 73 atoms): 107 to 162 s each on 16 vCPUs (AMD EPYC).", "optB88-vdW single point on a slab in our DFT code, with a search for lower electronic states, 2 runs (72 to 73 atoms): 33 to 41 s each on 16 vCPUs (AMD EPYC).", "RPBE single point on a slab in our DFT code, with a search for lower electronic states, 2 runs (72 to 73 atoms): 27 to 41 s each on 16 vCPUs (AMD EPYC, Intel Xeon).", "rev-vdW-DF2 force constants of an adsorbate by finite differences in our DFT code (73 atoms): 66 s on 16 vCPUs (AMD EPYC)."]}